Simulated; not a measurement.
{"formula": "Ti3W2O12", "space_group": "Pbcn", "property": "orbital make-up of the electronic states", "method": {"name": "r²SCAN, with Löwdin's projections of the states", "program": "our DFT code", "known_error": "In our tests on 61 crystals, our DFT code and VASP agreed within 0.05 eV on a centre and 1 point on a share nine times in ten, but another choice of orbitals often changes a share by 10 to 60% of itself, and typically moves a centre by 0.1 eV, or by 0.3 for an early metal's d and 0.7 for a metal's p."}, "notes": ["Our DFT code projects the states on free atoms' orbitals, made orthogonal by Löwdin's method, and our own script averages over energy, so counts and shares are approximate.", "A shell's centre is the mean energy of the middle 80% of its filled states, over all its element's atoms, and its marks are the means around their 10% and 90% points. Its count includes its share of the bonds, so a formally empty shell has one too.", "What a shell has below the lowest energy that is counted, as in the 2s bands of N, O and F, is left out, so its count can be short.", "Energies are from the valence-band top, and states are counted down to −12 eV. A shell may have gaps between its marks, so its centre is a mean and needn't be a level. Weight in a distant band can pull a mark far out, and the centre too.", "The shares of the highest filled and the lowest empty state are means over any states that are degenerate with them. Those within 0.3 eV can differ, since a flatter band nearby can outweigh that state.", "The rest of the states lies in shells that aren't named, such as most elements' outer s, or in no orbital, as between the atoms. Most metals' empty p shells aren't projected on, so their neighbours' counts and shares take in part of that weight.", "These states are calculated without spin–orbit coupling, which would split W 5d.", "The remaining notes are on the crystal's structure and ground state.", "The gap in r²SCAN is typically 20 to 30% too narrow, by our tests."], "structure": {"cell": {"a": 12.956, "b": 9.249, "c": 9.326}, "sites": [["Ti", "4c", 0, 0.025, 0.25], ["Ti", "8d", 0.1411, 0.3925, 0.6149], ["W", "8d", 0.1208, 0.2481, 0.9677], ["O", "8d", 0.0219, 0.3146, 0.5668], ["O", "8d", 0.0676, 0.1384, 0.1223], ["O", "8d", 0.0915, 0.0895, 0.8415], ["O", "8d", 0.1374, 0.4132, 0.0842], ["O", "8d", 0.1627, 0.3559, 0.8034], ["O", "8d", 0.2459, 0.3146, 0.5051]], "relaxed_in": "r²SCAN", "starting_structure": "a calculated one from the Materials Project"}, "values": {"filled_shells": {"Ti 3d": {"electrons_per_atom": 2.0, "centre_eV": -2.72, "lower_mark_eV": -4.9, "upper_mark_eV": -1.1}, "W 5d": {"electrons_per_atom": 2.9, "centre_eV": -4.22, "lower_mark_eV": -5.2, "upper_mark_eV": -3.2}, "O 2p": {"electrons_per_atom": 4.8, "centre_eV": -2.21, "lower_mark_eV": -4.7, "upper_mark_eV": -0.4}}, "shares_within_0.3_eV_of_the_valence_band_top_percent": {"O 2p": 97, "Ti 3d": 2, "the rest": 1}, "shares_within_0.3_eV_of_the_conduction_band_bottom_percent": {"W 5d": 46, "Ti 3d": 41, "O 2p": 11, "the rest": 2}, "shares_of_the_highest_filled_state_percent": {"O 2p": 99, "the rest": 1}, "shares_of_the_lowest_empty_state_percent": {"W 5d": 47, "Ti 3d": 45, "O 2p": 6, "the rest": 2}}, "ground_state": {"method": "r²SCAN", "program": "our DFT code", "energy_above_hull_meV_per_atom": 106, "magnetic_order": "none"}, "notes_on_the_results": {"notes": ["The remaining notes are on the crystal's structure and ground state.", "The crystal's relaxation began in space group P2_1/c with 68 atoms in the primitive cell, and ended within 0.03 Å of the higher symmetry of space group Pbcn."]}, "run_times": {"this_property": ["Our DFT code, r²SCAN single point with density of states (68 atoms, 3×3×3 k-mesh, 180-point k-mesh for the density of states): 5.3 min on 16 vCPUs (AMD EPYC)."]}}